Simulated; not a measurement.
{"material": "amorphous SiO₂/largely crystalline HfO₂ with an oxide layer of 75% Tl and 25% Ti", "family": "dipole layers between amorphous silica and largely crystalline hafnia", "design": {"dopant": "Tl", "codopant": "Ti", "share": 25}, "added_cations_1e14_per_cm2": {"Ti": 1.81, "Tl": 5.44}, "method": "Learned potentials made this structure. NEP89 quenched the two films, and PET-MAD relaxed them, and then, with every mass set to 25 u, melted the middle of the stack at 5000 K, held it at 3200 K for 4.5 ps, cooled it to 1400 K in 9 ps and then to 100 K, and relaxed it. r²SCAN at 500 eV (PAW, Γ point, dipole correction) then relaxed it for up to 12 steps, towards 0.12 eV/Å. Atoms tagged 0 stayed where the potentials put them, and those tagged 2 moved as one body. The undoped stacks' and crystalline oxides' values were calculated beforehand in the DFT code, with the same PAW files. A threshold shift is the vacuum step of a blank, which is the same stack with a layer of HfO₂, less this stack's.", "check_against_measurements": "This method missed its check: for six elements, differences between mean shifts were 0.32 V off, where 0.25 was allowed and predicting no change gives 0.44. That supports a large change's direction, and not its size. The other quantities are unchecked. Measured with Ti alone, in other stacks: about +0.25 V for 1 nm of its oxide (Maeng et al., Applied Physics Letters 96, 082905, 2010). No measured shift was compared for Tl.", "limits": "There is no silicon channel, gate metal or fixed charge, and the layer was put at the interface by hand. The potentials have no explicit long-range electrostatics. PET-MAD's energies favour large dipoles more than r²SCAN's do, so it probably exaggerates differences between layers. The slab's free faces can set its gap. The melt's height is fixed by an assumed volume for each oxide, which the added thickness mostly repeats.", "note": "This is one small glass. Its step scatters from glass to glass by 0.6 to 1.2 V, depending on the layer, so only the mean of many is a prediction. A state's shares are as the DFT code divides it among the atoms, and another division would give other shares.", "zero_of_the_shifts": "The blank only adds HfO₂ to HfO₂, which should shift nothing, yet its vacuum step lies 0.26 ± 0.05 V from that of the stack with no layer, for an unknown cause. So the zero of these shifts is unsure by about that much, and those from the blank were mostly more negative than the measured ones.", "threshold_shift_of_all_cells_V": {"mean": -0.962, "standard_error": 0.072, "cells": 125, "mean_from_the_stack_with_no_layer": -0.69}, "r2SCAN": {"vacuum_step_hafnia_less_silica_eV": -0.808, "slab_gap_eV": 3.367, "highest_filled_state_shares": {"Si": 0.01, "O": 0.57, "Hf": 0.02, "Tl": 0.39, "Ti": 0.0}, "lowest_empty_state_shares": {"Si": 0.01, "O": 0.23, "Hf": 0.04, "Tl": 0.05, "Ti": 0.67}, "threshold_shift_V": -0.732, "largest_force_left_eV_per_angstrom": 0.176, "dopants": {"Ti": {"effective_coordination_number": 3.85, "oxygen_bond_angstrom": 1.839, "share_of_its_oxygens_on_Si": 0.38, "share_of_its_oxygens_on_Hf": 0.62}, "Tl": {"effective_coordination_number": 3.56, "oxygen_bond_angstrom": 2.577, "share_of_its_oxygens_on_Si": 0.52, "share_of_its_oxygens_on_Hf": 0.52}}, "Si_O_Si_bridges": 44, "oxygens_on_one_Si": 8, "O_O_bonds": 0}, "structure_from_the_learned_potentials": {"cell_angstrom": [10.5, 10.5, 30.0], "elements": "Si O Si O O O O Si Si Si O Si Si O O O O O Si O O O Si Si O O Si O O Si Si O Si O O O O O Si O O Si O O O O O Si Si O O O O Si Si O O O O O O Si Si O O O O Si O Si O O O Hf Hf O Hf Hf O Hf Hf O O O O O O O O O Hf Hf Hf O O O O O O O Hf Hf Hf Hf O O O O Hf O O O Hf O O Hf O O O O O Hf O O O O O Hf O O O O Hf O Hf Hf Hf Hf O O O O O Hf Tl O O Tl Ti Ti Tl Tl O O O O Tl Tl O", "tags": "111110010000110110011101010101100001001110000101001011000001110010111011222111211211211111222111121211121212111112122212112122121112111112111221111111111111111", "positions_angstrom": [[6.419, 7.012, 9.971], [7.441, 1.882, 14.842], [2.181, 5.001, 11.962], [0.559, 5.794, 16.125], [7.185, 0.398, 10.114], [4.228, 0.771, 6.369], [3.615, 0.023, 8.724], [10.042, 5.678, 10.312], [8.544, 1.323, 6.485], [1.654, 8.799, 6.989], [7.317, 7.693, 6.466], [6.32, 3.353, 6.521], [7.856, 5.982, 12.23], [6.937, 3.009, 10.498], [10.498, 6.438, 8.91], [6.525, 6.022, 11.265], [9.305, 4.213, 10.096], [3.289, 8.769, 6.82], [4.272, 9.977, 7.338], [6.873, 8.431, 10.595], [1.807, 0.291, 15.374], [7.58, 6.714, 13.6], [1.027, 1.058, 6.2], [5.645, 3.12, 9.506], [3.034, 5.487, 8.386], [4.261, 2.46, 10.117], [7.544, 6.204, 7.109], [9.033, 6.573, 11.226], [8.376, 9.32, 8.349], [4.844, 0.148, 13.566], [8.378, 3.354, 11.154], [3.107, 3.1, 7.495], [0.102, 6.146, 7.33], [7.594, 2.522, 5.936], [7.888, 10.376, 6.069], [9.159, 2.054, 11.802], [9.104, 5.886, 6.802], [1.35, 9.315, 8.531], [2.656, 2.589, 10.446], [9.808, 0.086, 10.259], [0.814, 5.469, 11.273], [2.081, 4.222, 8.03], [1.308, 1.248, 7.806], [0.946, 4.78, 7.023], [2.177, 1.953, 5.422], [3.392, 5.643, 11.084], [8.712, 1.345, 8.129], [6.953, 9.859, 11.352], [7.343, 9.203, 7.069], [6.665, 4.953, 6.528], [4.542, 1.681, 13.714], [1.139, 9.95, 5.942], [5.646, 10.145, 12.219], [4.054, 5.742, 9.602], [8.544, 0.18, 9.253], [5.803, 9.532, 7.461], [6.145, 2.661, 7.999], [0.892, 7.412, 6.681], [7.179, 6.339, 8.688], [8.181, 4.364, 12.437], [1.732, 3.556, 9.475], [7.356, 0.38, 15.332], [2.012, 0.276, 8.917], [4.918, 3.121, 5.684], [2.396, 3.35, 11.887], [10.025, 1.533, 5.84], [1.988, 1.098, 10.332], [9.595, 0.439, 11.856], [5.222, 4.66, 9.385], [3.613, 2.255, 6.195], [4.842, 7.158, 9.554], [8.278, 10.06, 12.291], [2.021, 9.658, 22.729], [9.027, 7.987, 23.859], [0.288, 5.55, 22.251], [0.329, 6.414, 20.258], [9.099, 2.587, 21.614], [5.423, 9.192, 17.066], [9.036, 4.56, 22.756], [3.79, 0.476, 19.536], [5.46, 8.092, 20.225], [7.278, 6.742, 23.987], [9.224, 4.761, 18.352], [7.275, 1.201, 21.413], [5.525, 1.594, 23.434], [2.036, 4.8, 18.455], [7.244, 8.734, 20.734], [5.502, 4.901, 18.302], [7.1, 0.224, 17.009], [7.429, 6.195, 20.226], [3.768, 0.259, 23.266], [7.269, 0.258, 23.278], [5.524, 7.995, 23.853], [5.685, 9.944, 19.05], [3.773, 3.705, 21.196], [1.99, 7.473, 18.18], [2.045, 9.844, 19.079], [3.779, 9.181, 24.569], [8.671, 9.914, 19.017], [9.028, 1.59, 23.449], [0.327, 5.913, 18.224], [8.832, 9.218, 17.102], [2.22, 9.474, 16.992], [3.788, 5.553, 22.249], [3.696, 6.446, 20.266], [2.026, 1.594, 23.431], [7.287, 3.693, 20.933], [2.016, 7.088, 22.052], [3.763, 5.875, 18.203], [3.766, 1.211, 21.513], [4.979, 7.605, 18.308], [3.804, 8.581, 16.123], [2.03, 2.667, 21.598], [5.538, 4.567, 22.746], [0.194, 10.102, 17.436], [0.266, 0.256, 23.276], [5.518, 7.087, 22.047], [3.777, 6.74, 23.99], [1.452, 8.208, 14.913], [0.273, 9.176, 24.578], [3.452, 9.76, 13.44], [7.344, 4.47, 18.972], [7.267, 9.18, 24.578], [0.358, 0.092, 12.792], [2.037, 4.564, 22.748], [0.278, 6.736, 23.996], [9.174, 1.798, 19.681], [7.292, 5.551, 22.249], [0.281, 3.67, 21.195], [3.773, 9.123, 20.61], [5.364, 1.885, 19.712], [5.526, 9.66, 22.717], [0.153, 0.286, 19.48], [0.16, 9.012, 20.486], [7.217, 1.035, 19.182], [8.903, 7.916, 20.158], [5.466, 2.638, 21.635], [2.023, 7.99, 23.858], [3.772, 0.248, 17.474], [2.014, 1.769, 19.669], [0.27, 1.114, 21.475], [9.03, 7.084, 22.051], [9.021, 9.654, 22.732], [2.008, 8.024, 20.182], [9.513, 2.961, 14.548], [8.705, 10.006, 15.217], [5.89, 10.15, 14.836], [4.982, 7.246, 13.636], [1.944, 6.356, 15.182], [1.675, 9.792, 13.961], [2.726, 2.711, 14.681], [5.625, 2.987, 16.168], [7.269, 2.685, 18.083], [2.202, 5.508, 13.495], [7.116, 8.14, 16.657], [9.441, 7.53, 18.136], [1.0, 2.79, 17.632], [7.681, 5.947, 15.859], [3.354, 5.853, 16.154]]}, "structure_after_r2SCAN": {"cell_angstrom": [10.5, 10.5, 30.0], "elements": "Si O Si O O O O Si Si Si O Si Si O O O O O Si O O O Si Si O O Si O O Si Si O Si O O O O O Si O O Si O O O O O Si Si O O O O Si Si O O O O O O Si Si O O O O Si O Si O O O Hf Hf O Hf Hf O Hf Hf O O O O O O O O O Hf Hf Hf O O O O O O O Hf Hf Hf Hf O O O O Hf O O O Hf O O Hf O O O O O Hf O O O O O Hf O O O O Hf O Hf Hf Hf Hf O O O O O Hf Tl O O Tl Ti Ti Tl Tl O O O O Tl Tl O", "tags": "111110010000110110011101010101100001001110000101001011000001110010111011222111211211211111222111121211121212111112122212112122121112111112111221111111111111111", "positions_angstrom": [[6.417, 7.028, 9.953], [6.852, 1.643, 14.851], [2.191, 5.029, 11.918], [0.528, 5.577, 15.853], [7.126, 0.419, 10.024], [4.228, 0.771, 6.369], [3.615, 0.023, 8.724], [10.036, 5.687, 10.308], [8.544, 1.323, 6.485], [1.654, 8.799, 6.989], [7.317, 7.693, 6.466], [6.32, 3.353, 6.521], [7.874, 6.007, 12.221], [6.914, 3.027, 10.499], [10.498, 6.438, 8.91], [6.531, 6.058, 11.257], [9.29, 4.23, 10.083], [3.289, 8.769, 6.82], [4.272, 9.977, 7.338], [6.867, 8.455, 10.535], [1.64, 0.035, 15.246], [7.62, 6.722, 13.596], [1.027, 1.058, 6.2], [5.638, 3.127, 9.498], [3.034, 5.487, 8.386], [4.248, 2.471, 10.094], [7.544, 6.204, 7.109], [9.034, 6.598, 11.205], [8.376, 9.32, 8.349], [4.458, -0.052, 13.314], [8.354, 3.386, 11.146], [3.107, 3.1, 7.495], [0.102, 6.146, 7.33], [7.594, 2.522, 5.936], [7.888, 10.376, 6.069], [9.094, 2.073, 11.781], [9.104, 5.886, 6.802], [1.35, 9.315, 8.531], [2.645, 2.587, 10.431], [9.756, 0.063, 10.296], [0.816, 5.489, 11.254], [2.081, 4.222, 8.03], [1.308, 1.248, 7.806], [0.946, 4.78, 7.023], [2.177, 1.953, 5.422], [3.41, 5.656, 11.048], [8.712, 1.345, 8.129], [6.805, 9.897, 11.258], [7.343, 9.203, 7.069], [6.665, 4.953, 6.528], [4.037, 1.447, 13.461], [1.139, 9.95, 5.942], [5.414, 10.105, 12.01], [4.071, 5.752, 9.574], [8.544, 0.18, 9.253], [5.803, 9.532, 7.461], [6.145, 2.661, 7.999], [0.892, 7.412, 6.681], [7.179, 6.339, 8.688], [8.167, 4.39, 12.42], [1.715, 3.545, 9.456], [6.85, 0.098, 15.193], [2.012, 0.276, 8.917], [4.918, 3.121, 5.684], [2.387, 3.382, 11.848], [10.025, 1.533, 5.84], [1.979, 1.095, 10.332], [9.433, 0.457, 11.862], [5.233, 4.671, 9.357], [3.613, 2.255, 6.195], [4.845, 7.169, 9.52], [8.067, 10.149, 12.26], [1.647, 9.154, 22.442], [8.653, 7.482, 23.572], [-0.086, 5.046, 21.964], [-0.046, 5.928, 19.936], [8.721, 2.097, 21.351], [4.968, 8.666, 16.833], [8.662, 4.056, 22.47], [3.387, -0.018, 19.293], [5.049, 7.636, 19.981], [6.904, 6.237, 23.7], [8.904, 4.298, 17.882], [6.877, 0.692, 21.135], [5.151, 1.09, 23.147], [1.68, 4.339, 18.181], [6.871, 8.195, 20.453], [5.21, 4.383, 18.121], [6.588, -0.252, 16.827], [7.159, 5.644, 19.936], [3.394, -0.245, 22.979], [6.895, -0.246, 22.991], [5.15, 7.491, 23.566], [5.281, 9.435, 18.834], [3.401, 3.217, 20.906], [1.633, 7.032, 17.931], [1.603, 9.409, 18.843], [3.406, 8.677, 24.282], [8.265, 9.427, 18.726], [8.654, 1.086, 23.162], [0.007, 5.487, 17.856], [8.4, 8.779, 16.797], [1.752, 9.058, 16.743], [3.414, 5.049, 21.962], [3.335, 5.973, 20.027], [1.653, 1.09, 23.144], [6.927, 3.184, 20.655], [1.642, 6.583, 21.766], [3.464, 5.324, 18.025], [3.398, 0.729, 21.242], [4.61, 7.096, 18.068], [3.301, 7.939, 15.857], [1.658, 2.176, 21.323], [5.164, 4.063, 22.459], [-0.226, 9.66, 17.155], [-0.107, -0.248, 22.99], [5.144, 6.582, 21.76], [3.403, 6.235, 23.703], [1.031, 8.081, 14.816], [-0.101, 8.672, 24.291], [3.165, 9.431, 13.165], [7.08, 3.957, 18.672], [6.893, 8.675, 24.291], [0.16, 0.068, 12.802], [1.663, 4.06, 22.461], [-0.096, 6.231, 23.709], [8.774, 1.319, 19.419], [6.919, 5.047, 21.962], [-0.099, 3.174, 20.915], [3.343, 8.65, 20.362], [4.962, 1.399, 19.419], [5.152, 9.155, 22.43], [-0.293, -0.213, 19.215], [-0.264, 8.516, 20.217], [6.81, 0.531, 18.932], [8.518, 7.382, 19.847], [5.094, 2.147, 21.356], [1.65, 7.486, 23.571], [3.422, -0.352, 17.232], [1.684, 1.331, 19.394], [-0.095, 0.617, 21.184], [8.656, 6.579, 21.764], [8.647, 9.15, 22.445], [1.583, 7.554, 19.92], [8.982, 2.658, 14.8], [8.229, 9.783, 15.03], [5.425, 9.872, 14.609], [4.893, 7.136, 13.353], [2.009, 6.28, 15.163], [1.419, 9.571, 13.822], [2.203, 2.528, 14.398], [4.848, 2.32, 16.321], [6.905, 2.176, 17.826], [2.284, 5.575, 13.424], [6.688, 7.705, 16.364], [9.077, 7.08, 17.799], [0.71, 2.319, 17.385], [7.166, 5.511, 15.569], [3.273, 5.33, 16.011]]}, "run_times": ["melt and quench of 2 cells with the learned potential PET-MAD, 64 runs (159 atoms): 1,997 to 5,311 s each on 4 vCPUs (AMD EPYC, Intel Xeon).", "r²SCAN relaxation, 125 runs (159 atoms): 112 to 1,273 s each on 16 vCPUs (AMD EPYC, Intel Xeon).", "HSE06 single point, 4 runs (159 atoms): 459 to 720 s each on 16 vCPUs (AMD EPYC)."]}